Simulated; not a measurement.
{"formula": "ErBi2O4I", "space_group": "P4/mmm", "property": "refractive index and optical absorption", "method": {"name": "r²SCAN by independent particles, moved to HSE06's gap, without excitons, local fields, phonons or spin–orbit coupling", "program": "our DFT code"}, "notes": ["If p, d or f levels of Bi and I form a band edge, spin–orbit coupling mixes them, which can shrink the spread between polarisations. The 4f electrons of Er are held in the core, so every transition from or to them is missing, and the real crystal can absorb light below these onsets.", "The onsets share the error of HSE06's gap. In our tests on 56 compounds of Tl, Pb or Bi, HSE06 without spin–orbit coupling missed the measured gap by 0.5 eV on average, and was usually too wide.", "The remaining notes are on the crystal's structure and ground state.", "Er is calculated as trivalent, with its 4f electrons held in the core, so their moment and levels are left out. Its PAW file is pslibrary's, regenerated with an added f projector that was set by agreement with VASP.", "The gap in r²SCAN is typically 20 to 30% too narrow, by our tests.", "With spin–orbit coupling a gap in r²SCAN is usually too narrow, so it needn't be nearer the real one than the gap without.", "The ground state's values with spin–orbit coupling are our DFT code's without it, plus the changes that VASP finds in r²SCAN, since our DFT code can't add it with our PAW files that hold 4f electrons in the core."], "caution": "Some of these results are doubtful; see the notes after them.", "structure": {"cell": {"a": 3.889, "c": 9.667}, "sites": [["Er", "1a", 0, 0, 0], ["Bi", "2h", 0.5, 0.5, 0.2532], ["O", "4i", 0, 0.5, 0.1394], ["I", "1b", 0, 0, 0.5]], "relaxed_in": "r²SCAN", "starting_structure": "a measured one from the Crystallography Open Database"}, "values": {"refractive_index_at_long_wavelengths": 2.41, "electronic_permittivity": 5.81, "refractive_index_at_589_nm": 2.55, "refractive_index_at_589_nm_by_polarisation": {"across c": 2.58, "along c": 2.49}, "birefringence_at_long_wavelengths": 0.075, "birefringence_at_589_nm": 0.094, "abbe_number": null, "onset_of_direct_absorption_at_1_per_μm_eV": 2.75, "onset_above_band_gap_eV": 0.55, "onset_of_direct_absorption_at_10_per_μm_eV": 3.6, "direct_absorption_at_589_nm_per_μm": 0, "efficiency_of_an_ideal_solar_cell_0.5_μm_thick_by_direct_absorption_percent": 5.9}, "ground_state": {"method": "r²SCAN", "program": "our DFT code", "energy_above_hull_meV_per_atom": 0, "magnetic_order_without_4f_moments": "none"}, "notes_on_the_results": {"notes": ["Every transition is moved up by 0.45 eV, which makes the least direct gap 2.72 eV, as in HSE06. The band gap in HSE06 is 2.20 eV, and without phonons nothing is absorbed between the two.", "The transition across r²SCAN's least direct gap, at Γ, is allowed: its Kane energy 2|p|²/m is 4.71 eV, as a mean over polarisations (7.1 across c and 0.00 along c). That is summed over the 2 transitions within about 0.03 eV of the lowest.", "Some polarisation reaches 1 per μm at 2.74 eV, and at 2.96 eV all of them do, a spread of 0.22 eV. By axis, it is first reached at 2.74 eV across c and 2.96 eV along c.", "Up to 10 eV, the mean ε₂, smoothed, has a peak of 11 at 6.2 eV.", "The mean index rises by 0.1352 from 656 to 486 nm, for an Abbe number of 11.5, which doesn't count, since the crystal absorbs at or near those wavelengths.", "Sunlight (AM1.5G) offers 10.6 mA/cm² above the band gap of 2.20 eV, of which a film 500 nm thick on a mirror, with no reflection at its front, absorbs 3.4 by direct transitions. With only the radiative loss of a perfect absorber with that gap, a film's efficiency would be 5.9%. With so indirect a gap a real film also absorbs with a phonon's help, as silicon does, and could be far more efficient.", "Spin–orbit coupling, which is left out, narrows the least direct gap by an estimated 0.61 eV, and may move the onsets by as much. A solar cell's efficiency could be far from this one.", "The remaining notes are on the crystal's structure and ground state.", "The ground state's band edges weren't searched for again with spin–orbit coupling, so its gap with that may be too wide."], "on_the_method": {"known_error": "We have no test with 4f electrons held in the core, and in our tests on 54 other crystals with direct gaps over 1.2 eV, it missed the refractive index measured below the gap by 3% on average."}}, "run_times": {"this_property": ["Our DFT code, HSE06 single point with band energies (8 atoms, 72 k-points, bands at 3 k-points): 38 s on 16 vCPUs (AMD EPYC).", "Our DFT code, r²SCAN single point with independent-particle optics, 2 runs (8 atoms, 100 k-points): 9 s (1 k-point for the optics, 19 empty bands) and 72 s (35 empty bands) on 4 vCPUs (AMD EPYC).", "Together these used 16 vCPU-minutes."]}}